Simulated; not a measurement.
{"formula": "YbI2", "space_group": "P-3m1", "property": "lattice thermal conductivity", "of": {"temperature_K": 300}, "method": {"name": "the phonons' Boltzmann equation with three-phonon, four-phonon and isotope scattering, and wave-like tunnelling between branches, on forces from r²SCAN+rVV10", "program": "The DFT code, phono3py 4.13 and FourPhonon 1.3, with our own scripts for the force constants", "known_error": "In our test of r²SCAN+rVV10 near 300 K on 14 crystals of layers or chains, and none of molecules, it was typically a factor of 1.4 from the measured value, and mostly too high."}, "notes": ["The conductivity is a mean over directions, for the perfect lattice as it is at 0 K, whether or not that survives to this temperature.", "The force constants were fitted to the forces in 96 randomly displaced supercells, with Born charges found by perturbation theory with r²SCAN.", "Across weak bonds the value is the least sure: in three layered crystals, other random supercells moved it by 11 to 24%, and the ratio of the best direction to the worst by up to 37%.", "The strongest bonds set the cubic forces' share, which says little of a loosely held atom.", "The carriers' medians are weighted by the heat that each mode carries, and that of the free path needn't be the product of the other two. These medians follow whichever modes still carry the heat, so more scattering can raise them.", "The carriers' speed along a direction is only its part that way, and the figures that name no direction are of the mean.", "Branches are counted from the lowest at each wavevector.", "The phonons' mesh has 5,733 wavevectors, and a listed mode's share of the heat is that of all its equivalent wavevectors together. The modes nearest Γ also stand for the longer waves that the mesh misses, so their shares, and those of the lowest frequencies, depend on the mesh.", "Tunnelling between branches is in the conductivity, and is left out of the shares of the heat and of the medians.", "The grains' walls are taken to scatter every phonon. The values by axis within one grain include tunnelling.", "Wavevectors q are in the reciprocal axes of the conventional cell.", "The values leave out spin–orbit coupling.", "The remaining notes are on the crystal's structure and ground state.", "r²SCAN binds trivalent Yb too weakly, by about 0.6 eV for each Yb atom beyond its usual error, and divalent YbCl₂ by 0.4, in our tests against measurement.", "r²SCAN puts ytterbium's filled 4f states too high, so the real gap may be much wider than r²SCAN's.", "The ground state's two gaps alone don't show whether spin–orbit coupling has inverted the bands.", "With spin–orbit coupling a gap in r²SCAN+rVV10 is usually too narrow, unless the bands are inverted, so it needn't be nearer the real one than the gap without."], "caution": "Some of these results are doubtful; see the notes after them.", "values": {"conductivity_W_per_m_K": 1.9, "conductivity_by_axis_W_per_m_K": {"a": 2.5, "b": 2.5, "c": 0.61}, "isotopically_pure_conductivity_W_per_m_K": 1.9, "conductivity_in_100_nm_grains_W_per_m_K": 1.4, "conductivity_by_axis_within_one_100_nm_grain_W_per_m_K": {"a": 1.9, "b": 1.9, "c": 0.41}, "frequency_below_which_heat_is_carried_in_100_nm_grains_cm-1": {"50%": 32, "90%": 56}, "percent_of_heat_by_the_lowest_three_branches_in_100_nm_grains": 92, "lattice_thermal_diffusivity_mm2_per_s": 1.8, "isochoric_heat_capacity_MJ_per_m3_K": 1.05, "heat_carriers": {"median_free_path_nm": 26, "median_speed_km_per_s": 1.2, "median_lifetime_ps": 18, "percent_of_heat_capacity_that_carries_half_the_heat": 3.7}, "heat_carriers_along_the_best_direction": {"median_speed_km_per_s": 1.0, "median_lifetime_ps": 17, "percent_of_heat_capacity_that_carries_half_the_heat": 2.5}, "heat_carriers_along_the_worst_direction": {"median_speed_km_per_s": 0.71, "median_lifetime_ps": 34, "percent_of_heat_capacity_that_carries_half_the_heat": 0.49}, "frequency_below_which_heat_is_carried_cm-1": {"50%": 29, "90%": 53}, "percent_of_heat_by_frequency_cm-1": {"0 to 10": 8, "10 to 20": 22, "20 to 30": 23, "30 to 40": 20, "40 to 50": 15, "50 to 60": 6, "60 to 70": 0, "70 to 80": 0, "80 to 90": 1, "over 90": 4}, "percent_of_heat_by_branch": {"1": 22, "2": 34, "3": 38, "4": 1, "5": 1, "6": 1, "7 to 9": 3}, "modes_that_carry_the_most_heat": [{"branch": 3, "at": "q = (1/21, 0, 0)", "equivalent_wavevectors": 6, "frequency_cm-1": 10, "speed_km_per_s": 2.4, "lifetime_ps": 95, "percent_of_heat": 2.3}, {"branch": 3, "at": "q = (1/21, 0, 1/13)", "equivalent_wavevectors": 6, "frequency_cm-1": 11, "speed_km_per_s": 2.0, "lifetime_ps": 130, "percent_of_heat": 1.9}, {"branch": 1, "at": "q = (0, 1/21, 1/13)", "equivalent_wavevectors": 6, "frequency_cm-1": 6, "speed_km_per_s": 1.2, "lifetime_ps": 230, "percent_of_heat": 1.2}, {"branch": 2, "at": "q = (1/21, 0, 0)", "equivalent_wavevectors": 6, "frequency_cm-1": 6, "speed_km_per_s": 1.5, "lifetime_ps": 110, "percent_of_heat": 1.1}, {"branch": 3, "at": "q = (1/21, 1/21, 1/13)", "equivalent_wavevectors": 12, "frequency_cm-1": 18, "speed_km_per_s": 2.2, "lifetime_ps": 33, "percent_of_heat": 0.9}, {"branch": 3, "at": "q = (0, 0, 1/13)", "equivalent_wavevectors": 2, "frequency_cm-1": 7, "speed_km_per_s": 1.8, "lifetime_ps": 200, "percent_of_heat": 0.9}, {"branch": 2, "at": "q = (0, 1/21, 1/13)", "equivalent_wavevectors": 6, "frequency_cm-1": 7, "speed_km_per_s": 1.3, "lifetime_ps": 160, "percent_of_heat": 0.9}, {"branch": 3, "at": "q = (2/21, 0, 1/13)", "equivalent_wavevectors": 6, "frequency_cm-1": 20, "speed_km_per_s": 2.2, "lifetime_ps": 57, "percent_of_heat": 0.8}], "heat_capacity_weighted_anharmonic_linewidth_percent_of_frequency": 2.1, "cubic_forces_at_classical_thermal_displacements_percent_of_harmonic": 25, "four_phonon_percent_of_heat_carrying_phonons_scattering": 13, "tunnelling_percent_of_conductivity": 1}, "structure": {"cell": {"a": 4.402, "c": 6.983}, "sites": [["Yb", "1a", 0, 0, 0], ["I", "2d", "1/3", "2/3", 0.256]], "relaxed_in": "r²SCAN+rVV10", "starting_structure": "a calculated one from the Materials Project"}, "ground_state": {"method": "r²SCAN+rVV10", "program": "dft", "energy_above_hull_meV_per_atom": 0, "magnetic_order": "none"}, "notes_on_the_results": {"notes": ["The conductivity would be 20% higher without four-phonon scattering, and 10% lower in the relaxation-time approximation.", "Our own correction for the longest sound waves, which phono3py's mesh samples poorly, gives 5% of the conductivity.", "By the fitted force constants, the lowest optical mode at Γ is 78 cm⁻¹, moving the atoms mostly perpendicular to c, with 100% of its kinetic energy on I; and the lowest mode of the waves that double the cell, at A, is 16 cm⁻¹, moving the atoms mostly perpendicular to c, with 57% of its kinetic energy on I and 43% on Yb. Under 40 cm⁻¹ the fit can be off by tens of cm⁻¹, and can hide a weak instability. A mode can be low because its atoms are heavy, so these shares needn't show which atom is held most loosely.", "A separate calculation of its harmonic spectrum, by frozen waves, found no imaginary mode at its own wavevectors."]}, "run_times": {"this_property": ["Drawing of randomly displaced supercells: 1 s on 4 vCPUs (AMD EPYC).", "r²SCAN+rVV10 single point, 52 runs: from 11 s (27 atoms, 8 k-points) to 37 s (30 atoms, 18 k-points) on 16 vCPUs (AMD EPYC), summing to 15 min.", "r²SCAN+rVV10 single point, 48 runs: from 21 s (18 atoms, 2×2×2 k-mesh) to 55 s (24 atoms, 2×2×2 k-mesh) on 4 vCPUs, summing to 29 min.", "r²SCAN DFPT permittivity and Born charges with their ground state (3 atoms, 240 k-points, 672-point k-mesh for the field's response in a reduced basis, 960-point k-mesh for the sum of the electric susceptibility): 6.0 min on 4 vCPUs (AMD EPYC).", "phono3py and FourPhonon, phonon Boltzmann transport with three-phonon scattering and randomly sampled four-phonon processes, after a fit of force constants to given forces (3 atoms, 5,733 three-phonon q-points): 6.0 min on 16 vCPUs (AMD EPYC).", "Together these used 7.9 vCPU-hours."]}}